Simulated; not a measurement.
{"series": "A molecule breaks one of a surface atom's bonds (the proton's relay: none; the surface: amorphous SiO₂ with 2.1 OSiMe₃ and 2.1 OH per nm²; the site: 1; the bond: to *O (a back bond); the atom's end groups: (OSi(CH₃)₃); the atom's bonds to the solid: 3)", "what_changes": "the etchant", "about": "These values are gathered from the members' own records, and the series may have further members that aren't given here. A pair of members is compared in the methods that have both. The methods disagree on it if two put it in opposite orders, each by more than any stated margin, and it's otherwise too close to tell if one is within that margin. Signs are counted likewise. A percentage is null where the mean size is within the margin. Agreement between methods doesn't show that they're right.", "quantities": [{"quantity": "the barrier from the lowest earlier minimum on the surface to the saddle, in eV"}, {"quantity": "the largest rise on the whole way from the reactants to the products, any desorption included, in eV"}, {"quantity": "the saddle's energy from the gas, in eV", "methods_and_checks": ["Plane-wave PAW DFT on slabs in VASP 6.6.1, with no zero-point terms. A learned potential proposed the structures, r²SCAN+rVV10 converged them, and any other method is a single point on those. Where 17 saddles from the same search were set against experiments, mostly for small molecules on silicon and metals, r²SCAN+rVV10's energy from the gas was off by 0.38 eV on average (70% of their mean size), and too low in 16. Against seven measured activation energies of eliminations from silanes, halodisilanes and germanes in the gas, r²SCAN+rVV10 with zero-point terms was off by 0.18 eV on average (8%), and missed our mark on the changes between like reactions (0.28 eV off, or about 100% of their mean size). On those molecules ωB97M-V (7%) and CCSD(T) (5%) met our marks. The highest step of one atom's removal didn't predict the measured activation energies of eight whole etches of Si and SiO₂, and missed our mark. Three of those, all by halogens or their atoms, had a stage for which no path to a stable product was found, and the other five were off by 0.8 eV on average (about 80%). These checks, and any counts of repeated searches, are from calculations in our DFT code, another code. The quickest 26 of 28 steps that were searched afresh in both codes had the same sort of outcome, though in one a search found only a part of the path. Their r²SCAN+rVV10 barriers and other energies differed by a mean 0.018 eV (under 2%), and by at most 0.05 eV but for two reaction energies (0.13 and 0.28 eV), whose searches probably found different products. The other 2 weren't compared. RPBE has no dispersion term, so can put a state that dispersion binds, as it does a large adsorbed molecule, far too high. The methods' agreement is therefore also counted without it. A value “on a cluster” is a hybrid's on the slab, corrected to the named method on a cluster that is cut from it, and so isn't independent of that hybrid's."], "members": [{"member": "HCl", "note": "Its own record lists a doubt.", "r²SCAN+rVV10": 1.17, "CCSD(T) on a cluster": 1.47, "HSE06-D3(BJ)": 1.26, "rev-vdW-DF2": 1.13, "RPBE": 1.82, "ωB97M-V on a cluster": 1.3}, {"member": "HF", "note": "Its own record lists a doubt.", "r²SCAN+rVV10": 0.8, "CCSD(T) on a cluster": 1.11, "HSE06-D3(BJ)": 0.98, "rev-vdW-DF2": 0.82, "RPBE": 1.22, "ωB97M-V on a cluster": 0.97}, {"member": "H₂O", "note": "Its own record lists a doubt.", "r²SCAN+rVV10": 0.78, "CCSD(T) on a cluster": 1.02, "HSE06-D3(BJ)": 0.9, "rev-vdW-DF2": 0.72, "RPBE": 0.92, "ωB97M-V on a cluster": 0.91}], "agreement": {"margin": 0.03, "all methods but CCSD(T) on a cluster and RPBE and ωB97M-V on a cluster": {"on_each_member's_sign": {"agree": 3, "disagree": 0}, "on_each_pair's_order": {"agree": 2, "disagree": 0, "too_close_to_tell": 1}}, "all methods": {"on_each_member's_sign": {"agree": 3, "disagree": 0}, "on_each_pair's_order": {"agree": 2, "disagree": 0, "too_close_to_tell": 1}}, "HSE06-D3(BJ) against r²SCAN+rVV10": {"on_each_member's_sign": {"agree": 3, "disagree": 0}, "on_each_pair's_order": {"agree": 2, "disagree": 0, "too_close_to_tell": 1}, "mean_difference": 0.13, "mean_absolute_difference_as_percent_of_the_mean_size": 14.2, "mean_absolute_difference_in_changes_between_members_as_percent_of_their_mean_size": 23.1}, "rev-vdW-DF2 against r²SCAN+rVV10": {"on_each_member's_sign": {"agree": 3, "disagree": 0}, "on_each_pair's_order": {"agree": 2, "disagree": 0, "too_close_to_tell": 1}, "mean_difference": -0.0267, "mean_absolute_difference_as_percent_of_the_mean_size": 4.4, "mean_absolute_difference_in_changes_between_members_as_percent_of_their_mean_size": 20.5}, "CCSD(T) on a cluster against r²SCAN+rVV10": {"on_each_member's_sign": {"agree": 3, "disagree": 0}, "on_each_pair's_order": {"agree": 2, "disagree": 0, "too_close_to_tell": 1}, "mean_difference": 0.283, "mean_absolute_difference_as_percent_of_the_mean_size": 30.9, "mean_absolute_difference_in_changes_between_members_as_percent_of_their_mean_size": 17.9}, "RPBE against r²SCAN+rVV10": {"on_each_member's_sign": {"agree": 3, "disagree": 0}, "on_each_pair's_order": {"agree": 2, "disagree": 0, "too_close_to_tell": 1}, "mean_difference": 0.403, "mean_absolute_difference_as_percent_of_the_mean_size": 44.0, "mean_absolute_difference_in_changes_between_members_as_percent_of_their_mean_size": 130.8}, "ωB97M-V on a cluster against r²SCAN+rVV10": {"on_each_member's_sign": {"agree": 3, "disagree": 0}, "on_each_pair's_order": {"agree": 2, "disagree": 0, "too_close_to_tell": 1}, "mean_difference": 0.143, "mean_absolute_difference_as_percent_of_the_mean_size": 15.6, "mean_absolute_difference_in_changes_between_members_as_percent_of_their_mean_size": 10.3}}}, {"quantity": "the adsorption energy, in eV"}, {"quantity": "the reaction energy, in eV", "methods_and_checks": ["Plane-wave PAW DFT on slabs in VASP 6.6.1, with no zero-point terms. A learned potential proposed the structures, r²SCAN+rVV10 converged them, and any other method is a single point on those. Where 17 saddles from the same search were set against experiments, mostly for small molecules on silicon and metals, r²SCAN+rVV10's energy from the gas was off by 0.38 eV on average (70% of their mean size), and too low in 16. Against seven measured activation energies of eliminations from silanes, halodisilanes and germanes in the gas, r²SCAN+rVV10 with zero-point terms was off by 0.18 eV on average (8%), and missed our mark on the changes between like reactions (0.28 eV off, or about 100% of their mean size). On those molecules ωB97M-V (7%) and CCSD(T) (5%) met our marks. The highest step of one atom's removal didn't predict the measured activation energies of eight whole etches of Si and SiO₂, and missed our mark. Three of those, all by halogens or their atoms, had a stage for which no path to a stable product was found, and the other five were off by 0.8 eV on average (about 80%). These checks, and any counts of repeated searches, are from calculations in our DFT code, another code. The quickest 26 of 28 steps that were searched afresh in both codes had the same sort of outcome, though in one a search found only a part of the path. Their r²SCAN+rVV10 barriers and other energies differed by a mean 0.018 eV (under 2%), and by at most 0.05 eV but for two reaction energies (0.13 and 0.28 eV), whose searches probably found different products. The other 2 weren't compared. RPBE has no dispersion term, so can put a state that dispersion binds, as it does a large adsorbed molecule, far too high. The methods' agreement is therefore also counted without it. A value “on a cluster” is a hybrid's on the slab, corrected to the named method on a cluster that is cut from it, and so isn't independent of that hybrid's."], "members": [{"member": "HCl", "note": "Its own record lists a doubt.", "r²SCAN+rVV10": -0.98, "CCSD(T) on a cluster": -0.81, "HSE06-D3(BJ)": -0.95, "rev-vdW-DF2": -0.92, "RPBE": -0.99, "ωB97M-V on a cluster": -0.89}, {"member": "HF", "note": "Its own record lists a doubt.", "r²SCAN+rVV10": -1.54, "CCSD(T) on a cluster": -1.37, "HSE06-D3(BJ)": -1.39, "rev-vdW-DF2": -1.41, "RPBE": -1.63, "ωB97M-V on a cluster": -1.4}, {"member": "H₂O", "note": "Its own record lists a doubt. It's to the lowest product found. The path's own is -1.14 eV in r²SCAN+rVV10.", "r²SCAN+rVV10": -1.44, "HSE06-D3(BJ)": -1.35, "rev-vdW-DF2": -1.36, "RPBE": -1.17}], "agreement": {"margin": 0.03, "all methods but CCSD(T) on a cluster and RPBE and ωB97M-V on a cluster": {"on_each_member's_sign": {"agree": 3, "disagree": 0}, "on_each_pair's_order": {"agree": 3, "disagree": 0}}, "all methods": {"on_each_member's_sign": {"agree": 3, "disagree": 0}, "on_each_pair's_order": {"agree": 3, "disagree": 0}}, "HSE06-D3(BJ) against r²SCAN+rVV10": {"on_each_member's_sign": {"agree": 3, "disagree": 0}, "on_each_pair's_order": {"agree": 3, "disagree": 0}, "mean_difference": 0.09, "mean_absolute_difference_as_percent_of_the_mean_size": 6.8, "mean_absolute_difference_in_changes_between_members_as_percent_of_their_mean_size": 21.4}, "rev-vdW-DF2 against r²SCAN+rVV10": {"on_each_member's_sign": {"agree": 3, "disagree": 0}, "on_each_pair's_order": {"agree": 3, "disagree": 0}, "mean_difference": 0.09, "mean_absolute_difference_as_percent_of_the_mean_size": 6.8, "mean_absolute_difference_in_changes_between_members_as_percent_of_their_mean_size": 12.5}, "RPBE against r²SCAN+rVV10": {"on_each_member's_sign": {"agree": 3, "disagree": 0}, "on_each_pair's_order": {"agree": 3, "disagree": 0}, "mean_difference": 0.0567, "mean_absolute_difference_as_percent_of_the_mean_size": 9.3, "mean_absolute_difference_in_changes_between_members_as_percent_of_their_mean_size": 64.3}, "CCSD(T) on a cluster against r²SCAN+rVV10": {"on_each_member's_sign": {"agree": 2, "disagree": 0}, "on_each_pair's_order": {"agree": 1, "disagree": 0}, "mean_difference": 0.17, "mean_absolute_difference_as_percent_of_the_mean_size": 13.5, "mean_absolute_difference_in_changes_between_members_as_percent_of_their_mean_size": 0.0}, "ωB97M-V on a cluster against r²SCAN+rVV10": {"on_each_member's_sign": {"agree": 2, "disagree": 0}, "on_each_pair's_order": {"agree": 1, "disagree": 0}, "mean_difference": 0.115, "mean_absolute_difference_as_percent_of_the_mean_size": 9.1, "mean_absolute_difference_in_changes_between_members_as_percent_of_their_mean_size": 8.9}}}]}